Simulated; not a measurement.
{"formula": "La2AuZnGe2", "space_group": "Pmm2", "property": "magnetic ground state among collinear orders", "method": {"name": "r²SCAN", "program": "dft", "known_error": "On metals with no moment on V to Ni or in an f shell in our tests, it told rightly whether a magnet has a net moment or is an antiferromagnet in 4 of 7, gave moments to 7 of 18 that have no magnetic order, and made weak magnets' moments several times too large. Its competing phases and elements may have used any of our builds. Put on one zero, their energies agreed within 0.13 meV per atom in nine of ten, but about one magnetic run in fifty ended in another state."}, "notes": ["The moments are spins alone, and a site's is that within a sphere whose radius is about 0.4 of its atom's shortest bond.", "A label such as La1 counts that element's sites, in the structure's order.", "The values with spin–orbit coupling rest on a further run, with no atom moved and the spins started along c. All the others leave it out.", "The polarisation is averaged over about 0.1 eV."], "caution": "Some of these results are doubtful; see the notes after them.", "structure": {"cell": {"a": 4.333, "b": 4.35, "c": 7.554}, "sites": [["La", "1a", 0, 0, 0], ["La", "1b", 0, 0.5, 0.4914], ["Au", "1c", 0.5, 0, 0.3329], ["Zn", "1d", 0.5, 0.5, 0.8289], ["Ge", "1c", 0.5, 0, 0.6722], ["Ge", "1d", 0.5, 0.5, 0.1537]], "relaxed_in": "r²SCAN", "starting_structure": "a calculated one, made by putting other elements into a structure from the Materials Project or the Crystallography Open Database and relaxing it with the learned potential PET-OMat"}, "values": {"magnetic_order": "ferromagnetic", "kind_of_order_is_decided_in_this_method": false, "net_moment_μB_per_formula_unit": 0.29, "magnetisation_T": 0.023, "site_moments_μB": {"La1": 0.03, "La2": 0.05}, "spin_polarisation_at_fermi_level_percent": 5, "with_spin_orbit": {"net_spin_moment_μB_per_formula_unit": 0.15}, "without_it_on_the_same_k_points": {"net_spin_moment_μB_per_formula_unit": 0.16}, "list_of_orders": [{"order": "parallel spins", "energy_meV_per_magnetic_atom": 0}, {"order": "no moments", "energy_meV_per_magnetic_atom": 2.7}]}, "ground_state": {"method": "r²SCAN", "program": "dft", "energy_above_hull_meV_per_atom": 25}, "notes_on_the_results": {"notes": ["By their coarse meshes of k-points, the list's energies can be several meV off.", "The magnetic order is undecided, since the lowest states are too close to rank with confidence. The values are for one of them. DFT often gives a metal weak moments that the real one lacks, so this one's may not be real.", "This is the lowest state found from seven collinear starts. The list's distances and energies, per La, are from rougher runs with fewer k-points, on the structure relaxed from parallel spins. With the full k-points, and relaxed only where that promised a gain, the best other state lies 1.5 meV per La higher. Most of the moment lies outside the spheres of the atoms that count as magnetic, so these energies aren't couplings between those atoms' spins.", "Its states at the Fermi level have no value with spin–orbit coupling, since the ground state and the further runs with it and without it don't all have the same net moment, which may or may not be the coupling's doing."]}}